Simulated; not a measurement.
{"formula": "Ni6Ge2P", "space_group": "P-62m", "property": "Bader charges", "method": {"name": "r²SCAN, with Bader's analysis of the density", "program": "our DFT code", "known_error": "In our tests on over 100 crystals, our DFT code's and VASP's mean charges of an element differed by 0.01 e in the median, and by about 0.3 e at most, in perchlorates, where our DFT code's match a calculation with all the electrons."}, "notes": ["Sites are numbered by element in the order of the structure's list, and are given only where an element's atoms differ by 0.05 e or more.", "A Bader charge is not an oxidation state: in a salt it's usually smaller, and in an alloy it also counts how the atoms share the space.", "Our own script averages the atoms' charges, and gives any maximum of the density on a bond between two like atoms of a non-metal or metalloid to those atoms.", "Electrons between the atoms, as in an electride, count as an atom's unless the density has a maximum there."], "structure": {"cell": {"a": 6.088, "c": 3.214}, "sites": [["Ni", "3f", 0.2506, 0, 0], ["Ni", "3g", 0.6148, 0, 0.5], ["Ge", "2c", "1/3", "2/3", 0], ["P", "1b", 0, 0, 0.5]], "relaxed_in": "r²SCAN", "starting_structure": "a calculated one from the Materials Project"}, "values": {"mean_charges_e": {"Ni": 0.05, "Ge": 0.04, "P": -0.41}, "charges_of_unlike_sites_e": {"Ni1": 0.01, "Ni2": 0.1}, "mean_basin_volumes_Å3": {"Ni": 10.7, "Ge": 13.4, "P": 12.0}}, "ground_state": {"method": "r²SCAN", "program": "our DFT code", "energy_above_hull_meV_per_atom": 0, "magnetic_order": "none"}, "run_times": {"this_property": ["Our DFT code, r²SCAN single point with Bader charges (9 atoms, 960 k-points): 50 s on 4 vCPUs (AMD EPYC)."]}}